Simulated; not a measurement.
{"formula": "AgBiMgTe3", "space_group": "P2_1/m", "property": "orbital make-up of the electronic states", "method": {"name": "r²SCAN+rVV10, with Löwdin's projections of the states", "program": "our DFT code", "known_error": "In our tests on 61 crystals, our DFT code and VASP agreed within 0.05 eV on a centre and 1 point on a share nine times in ten, but another choice of orbitals often changes a share by 10 to 60% of itself, and typically moves a centre by 0.1 eV, or by 0.3 for an early metal's d and 0.7 for a metal's p."}, "notes": ["Our DFT code projects the states on free atoms' orbitals, made orthogonal by Löwdin's method, and our own script averages over energy, so counts and shares are approximate.", "A shell's centre is the mean energy of the middle 80% of its filled states, over all its element's atoms, and its marks are the means around their 10% and 90% points. Its count includes its share of the bonds, so a formally empty shell has one too.", "Energies are from the Fermi level, and states are counted down to −12 eV, or −17 for Bi 6s, Bi 6p, Te 5s and Te 5p. A shell may have gaps between its marks, so its centre is a mean and needn't be a level. Weight in a distant band can pull a mark far out, and the centre too.", "Densities of states are of both spins, and are converged to about 5%, except beside narrow peaks and in dips. Those at the Fermi level are averaged over about 0.1 eV, so beside a steep edge they take in its tail.", "The rest of the states lies in shells that aren't named, such as most elements' outer s, or in no orbital, as between the atoms. Most metals' empty p shells aren't projected on, so their neighbours' counts and shares take in part of that weight.", "These states are calculated without spin–orbit coupling, which would split Bi 6p and Te 5p.", "The remaining notes are on the crystal's structure and ground state.", "r²SCAN+rVV10 puts Cu's and Ag's filled d levels too high, so such a compound's gap is typically 0.6 to 1.1 eV too narrow, and can close."], "structure": {"cell": {"a": 8.613, "b": 4.519, "c": 9.347, "beta": 104.34}, "sites": [["Ag", "2e", 0.0916, 0.25, 0.024], ["Bi", "2e", 0.2035, 0.25, 0.6868], ["Mg", "2e", 0.7003, 0.25, 0.6813], ["Te", "2e", 0.0848, 0.25, 0.3577], ["Te", "2e", 0.5744, 0.25, 0.3681], ["Te", "2e", 0.726, 0.25, 0.9828]], "relaxed_in": "r²SCAN+rVV10", "starting_structure": "a calculated one from the Alexandria database"}, "values": {"filled_shells": {"Ag 4d": {"electrons_per_atom": 9.9, "centre_eV": -4.6, "lower_mark_eV": -5.6, "upper_mark_eV": -3.2}, "Bi 6s": {"electrons_per_atom": 2.0, "centre_eV": -11.67, "lower_mark_eV": -13.5, "upper_mark_eV": -6.3}, "Bi 6p": {"electrons_per_atom": 2.6, "centre_eV": null, "lower_mark_eV": null, "upper_mark_eV": -2.0}, "Te 5s": {"electrons_per_atom": 1.9, "centre_eV": -11.43, "lower_mark_eV": -12.8, "upper_mark_eV": -8.4}, "Te 5p": {"electrons_per_atom": 4.7, "centre_eV": -2.96, "lower_mark_eV": -5.2, "upper_mark_eV": -1.3}}, "states_at_the_fermi_level_per_eV_per_atom": 0.011, "mean_states_per_eV_per_atom_in_ranges_from_the_fermi_level": {"−1.5 to 0 eV": 0.31, "−0.3 to 0 eV": 0.091, "0 to 0.3 eV": 0.024, "0 to 1.5 eV": 0.46}, "shares_at_the_fermi_level_percent": {"Te 5p": 65, "Ag 4d": 17, "Bi 6p": 13, "Te 5s": 2, "the rest": 3}, "states_at_the_fermi_level_per_eV_per_atom_of_its_element": {"Ag 4d": 0.011, "Bi 6s": 0.0, "Bi 6p": 0.009, "Te 5s": 0.0, "Te 5p": 0.014}}, "ground_state": {"method": "r²SCAN+rVV10", "program": "our DFT code", "energy_above_hull_meV_per_atom": 96, "magnetic_order": "none"}, "notes_on_the_results": {"notes": ["Part of Bi 6p lies far down, among the s bands, which pull its lower mark down to −9.4 eV, and can pull its centre too, which comes out at −4.22 eV, so neither is given as a value.", "Within 1.5 eV of the Fermi level the density of states, per eV and atom and averaged over about 0.1 eV, is highest (0.92) at the lower end of that range. Within 1.5 eV of the Fermi level it is lowest (0.007) at +0.05 eV.", "The remaining notes are on the crystal's structure and ground state.", "Spin–orbit coupling takes the ground state's density of states at the Fermi level from 0.01 to 0.06 per eV per atom."]}, "run_times": {"this_property": ["Our DFT code, r²SCAN+rVV10 single point with density of states (12 atoms, 112 k-points, 960-point k-mesh for the density of states): 66 s on 16 vCPUs (AMD EPYC)."]}}